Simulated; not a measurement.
{"formula": "Sc3In3TiSe8", "space_group": "R-3m", "property": "optical response and colour of a metal", "method": {"name": "r²SCAN+rVV10", "program": "dft", "known_error": "In our tests on 21 metals, its reflectance near 633 nm missed the measured one by 4 percentage points in the median, but by 19 to 28 in copper, TiN and AuAl₂, and in an earlier test by 38 in VN."}, "notes": ["The spectrum is that of independent particles, without local fields or spin–orbit coupling. The free electrons' damping isn't calculated, but taken as 0.1 eV. The transitions between bands are smeared by 0.1 eV, and their lifetimes, which would smooth peaks and dips, are left out.", "A reflectance is a flat surface's at normal incidence, and the colour is that of its mirror reflection in daylight. They and ε are means over polarisations. The film is free-standing and has that mean ε, and the sunlight is AM1.5G. The sphere is far smaller than the wavelength, and a value for a range is a mean over photon energy. The dip is the lowest clear local minimum from 390 to 750 nm, and its place is only rough."], "caution": "Some of these results are doubtful; see the notes after them.", "structure": {"cell": {"a": 7.643, "c": 22.529}, "sites": [["Sc", "9d", 0.5, 0, 0.5], ["In", "9e", 0.5, 0, 0], ["Ti", "3b", 0, 0, 0.5], ["Se", "6c", 0, 0, 0.2346], ["Se", "18h", 0.1606, 0.8394, 0.567]], "relaxed_in": "r²SCAN+rVV10", "starting_structure": "a calculated one from the Alexandria database"}, "values": {"unscreened_plasma_energy_of_free_electrons_eV": null, "polarisation_of_plasmon_and_onset": "none, as they are those of the mean ε", "lowest_plasmon_eV": null, "interband_onset_eV": null, "reflectance_percent": {"450 nm": 36, "550 nm": 33, "633 nm": 32, "650 nm": 33}, "permittivity_at_633_nm": {"ε1": 9.5, "ε2": 5.8}, "dip_in_reflectance": {"wavelength_nm": 620, "reflectance_percent": 32}, "interband_ε2": {"0.5 eV": 1.5, "0.75 eV": 2.0, "1 eV": 4.1, "1.25 eV": 7.2, "1.5 eV": 8.2, "2 eV": 5.6, "3 eV": 12, "5 eV": 11}, "colour_CIELAB": {"L*": 64, "a*": 0, "b*": -4, "C*": 4}, "sunlight_absorbed_by_an_opaque_piece_percent": 65, "daylight_through_a_10_nm_film_percent": 48, "width_of_hyperbolic_range_eV": 0.0, "absorption_of_a_small_sphere_in_water_um2_per_um3": {"400 to 700 nm": 7.9, "700 to 1350 nm": 3.2}, "mean_interband_ε2_from_800_to_2500_nm": 4.7}, "ground_state": {"method": "r²SCAN+rVV10", "program": "dft", "energy_above_hull_meV_per_atom": 50, "magnetic_order": "none"}, "notes_on_the_results": {"notes": ["In this method it is a semimetal, whose few free carriers depend on how the Fermi level is smeared. Their plasma energy comes out about 0.9 eV (0.8 across c and 1.0 along c), which is too rough to count as a value, and the plasmon gets none either.", "Up to 8 eV, the mean ε₂ of the transitions between bands has local peaks of 8.5 at 1.4 eV, 13 at 3.1 eV and 14 at 4.2 eV. It is already over 1 at 0.3 eV, the lowest energy that is looked at, so no onset is given.", "The absorption of a small sphere of it in water has no strong, clear peak between 0.5 and 5 eV, but rises to 47 μm² per μm³ by 5 eV. The sphere's plasmon needs ε₁ near −3.5 and a small ε₂.", "From 7.55 eV to 8 eV, the highest that is looked at, ε₁ is negative for one polarisation and positive for another, and that is the widest of several such stretches. But to count as hyperbolic it has to be larger in size than ε₂ in both, and no such range is 0.05 eV wide. Within that stretch it comes nearest at 7.99 eV, where ε is 0.86 + 2.5i across c and −1.2 + 1.7i along c.", "The remaining notes are on the crystal's structure and ground state.", "The ground state's bands, in r²SCAN+rVV10, touch or overlap only slightly, and that functional can close a real gap."]}, "run_times": {"this_property": ["r²SCAN+rVV10 single point with independent-particle optics (15 atoms, 196 k-points, 125 empty bands): 19 min on 16 vCPUs (AMD EPYC)."]}}